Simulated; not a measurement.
{"formula": "In2Ga5", "space_group": "C2/m", "property": "electric field gradients and quadrupole couplings", "method": {"name": "r²SCAN", "program": "dft", "known_error": "In our tests on 74 crystals, 83 quadrupole couplings of various elements lay typically 10% from the measured ones, and within 25% four times in five, though small ones can be far off."}, "notes": ["The gradients are for atoms at rest. Vzz is the tensor's principal value of largest size. A coupling is the size of eQVzz/h, for the isotope's tabulated quadrupole moment Q (Stone, IAEA, INDC(NDS)-0833, 2021). A site's number counts its element's sites in the structure's order.", "Spin–orbit coupling is left out, which can move the gradients at and beside In. In our tests it moved some heavy elements' by next to nothing, and Bi's in Bi₂Se₃ by over half."], "caution": "Some of these results are doubtful; see the notes after them.", "values": {"sites": {"In": {"Vzz_1e21_V_per_m2": 8.01, "asymmetry": 0.5, "isotope": "115In", "quadrupole_coupling_size_MHz": 150, "highest_NQR_line_MHz": 24.4}, "Ga1": {"Vzz_1e21_V_per_m2": -5.11, "asymmetry": 0.76, "Vzz_axis": "towards a neighbouring Ga", "isotope": "69Ga", "quadrupole_coupling_size_MHz": 21.1, "highest_NQR_line_MHz": 11.5}, "Ga2": {"Vzz_1e21_V_per_m2": 4.27, "asymmetry": 0.67, "Vzz_axis": "towards a neighbouring Ga", "isotope": "69Ga", "quadrupole_coupling_size_MHz": 17.6, "highest_NQR_line_MHz": 9.46}, "Ga3": {"Vzz_1e21_V_per_m2": 5.43, "asymmetry": 0.08, "Vzz_axis": "along c", "isotope": "69Ga", "quadrupole_coupling_size_MHz": 22.5, "highest_NQR_line_MHz": 11.2}}}, "structure": {"cell": {"a": 11.651, "b": 4.226, "c": 7.117, "beta": 122.74}, "sites": [["In", "4i", 0.374, 0, 0.6674], ["Ga", "2a", 0, 0, 0], ["Ga", "4i", 0.0881, 0, 0.7121], ["Ga", "4i", 0.2624, 0, 0.1798]], "relaxed_in": "r²SCAN", "starting_structure": "a calculated one from the Alexandria database"}, "ground_state": {"method": "r²SCAN", "program": "dft", "energy_above_hull_meV_per_atom": 46, "magnetic_order": "none"}, "notes_on_the_results": {"notes": ["By Löwdin's projections, Ga1's p orbital along the axis of Vzz holds 0.74 electrons, and the two across it 0.69 each on average; Ga2's p orbital along the axis of Vzz holds 0.60 electrons, and the two across it 0.70 each on average; Ga3's p orbital along the axis of Vzz holds 0.59 electrons, and the two across it 0.67 each on average. These counts move charge from anions to cations, so they compare only between sites with like neighbours, and to about 0.03 electron. In our tests an imbalance of under 0.2 electron followed the gradient poorly.", "At In, a coarser mesh of k-points may change the gradient by up to a quarter, or by 0.04 × 10²¹ V/m² where it is small."]}, "run_times": {"this_property": ["r²SCAN single point with electric field gradients, 2 runs (7 atoms): 16 s (1,323 k-points) and 27 s (2,800 k-points) on 16 vCPUs (AMD EPYC).", "r²SCAN single point (7 atoms, 648 k-points): 7 s on 16 vCPUs (AMD EPYC).", "Together these used 13 vCPU-minutes."]}}